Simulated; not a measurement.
{"step": "CH3CH2CH2CH* → CH3CH2CH2C* + H*", "face": "Ni₂Al₃(10-11)", "about": "Part of a network of reactions for the thermal atomic layer deposition of Ni2Al3 on itself. The slab was cut from the crystal at rev-vdW-DF2's lattice (a = 4.023, c = 4.895 Å), and is 8.5 Å thick, with its lowest 56% of atoms held and Al outermost. In rev-vdW-DF2 it had the lowest surface energy of 27 endings of 9 low-index faces that aren't polar, each in its smallest cell, at chemical potentials midway between those of the film's equilibria with its two neighbouring solids. In rev-vdW-DF2's tests of this slab with Cl, CO and an adatom, a finer k-mesh than the energies' moved an energy of adsorption by up to 0.01 eV (0.9%), a wider cell (where the site was the same) by 0.01 eV (0.9%), and more held layers by 0.04 eV (2.9%), where the percentages are of those energies' mean size.", "method": "Plane-wave PAW DFT in our DFT code. rev-vdW-DF2 made the structures and vibrations, from starts that learned potentials proposed, and r²SCAN+rVV10, optB88-vdW and RPBE are single points on those structures. optB88-vdW is close kin to rev-vdW-DF2, so their agreement shows little, and RPBE has no dispersion, so it binds large fragments too weakly. A star marks what is adsorbed. Each fragment is alone in its cell on a clean face, where a film that grows is crowded and rough. Energies are electronic, with no zero-point energy unless they say so. The slab is Al60Ni30, with its lowest 50 atoms held, in a cell of 1.21 nm² by 27.5 Å, with a dipole correction. Its k-mesh is 2×2 shifted for structures and 3×3 for energies, which are extrapolated from a Gaussian smearing of 0.2 eV. Each energy had a search for lower electronic states. rev-vdW-DF2's also tested for a magnet, and the other methods have spin only where it found one. Wavenumbers are with the slab held still, so by the reduced mass the stretch of a bond to one of its atoms is too low, by up to about half where that atom is much the lighter. Reactants and products are each at their lowest found, and apart, from runs that aren't among those timed here. Atoms count as bonded within 1.22 times the sum of their covalent radii plus 0.1 Å, and hollows of different stacking aren't told apart.", "search": "The learned potential PET-MAD began 18 scans and 40 guesses with the bonds half made, and refined the lowest, which it also tried at 24 other places. Another learned potential climbed from 32 copies of the lowest tops. DFT tried 4 of the lowest paths, and a lower one may exist. Moves between sites and conformers are taken to be faster than the step. One calculator jumped between all these structures, which is the likely cause of any warning on its trajectory's energy.", "known_errors": ["Against 15 barriers of small molecules on Ru, Rh, Ir and NiAl, derived from measurements (three are those of functionals that match molecular beams, one of them RPBE), the mean absolute error was 0.41 eV (46% of the mean size) in rev-vdW-DF2, 0.50 (55%) in r²SCAN+rVV10, 0.35 (39%) in optB88-vdW and 0.16 (18%) in RPBE. On average rev-vdW-DF2 put the 7 from the gas 0.56 eV (77%) too low, the 5 splittings on the surface 0.29 eV (31%) too low and the 3 recombinations 0.28 eV (22%) too high. In rev-vdW-DF2, 29 differences between them of over 0.2 eV (0.87 on average) were 58% off, and 86% had the right sign. So rev-vdW-DF2 missed our pass mark (0.2 eV and 25%, with differences under 50% off and 85% right in sign). RPBE met it. Trends between faces are barely tested. No measured case had a halogen, a precursor or a large ligand, or was on Mo or a silicide.", "A random 162 steps were searched again on PET-MAD alone, about three times as hard and from another seed. In rev-vdW-DF2 its top was over 0.1 eV lower (about 14% of a typical barrier) in 24, and that much higher in 11. Only 10 of the lower ones were converged saddles that lead to the products, and those were at most 0.5 eV lower.", "As a test of the program alone, VASP made r²SCAN+rVV10 single points on the same structures for 1099 steps of smaller fragments without spin. Its barriers differed from our DFT code's by a mean 0.004 eV (0.6% of their mean size), and by at most 0.03."], "outcome": "The top is a saddle that was converged on DFT's forces, with a negative curvature along its mode. DFT relaxations from its two sides gave the structures before and after it. Those could stop at 0.05 eV/Å, so either may be a shelf and no true minimum.", "top_above_the_reactants_eV": {"rev-vdW-DF2": 1.33, "r²SCAN+rVV10": 1.27, "optB88-vdW": 1.37, "RPBE": 1.52, "range": "0.25 eV, 18% of their mean size (0.10 eV without RPBE)"}, "reaction_energy_eV": {"rev-vdW-DF2": -0.4, "r²SCAN+rVV10": -0.59, "optB88-vdW": -0.43, "RPBE": -0.26, "range": "0.33 eV, 79% of their mean size (0.19 eV without RPBE)", "signs": "agree"}, "rates": {"about": "By transition-state theory, at kT/h over the highest in free energy of the top and the two sides, with no tunnelling, diffusion or count of equivalent paths. Where two fragments meet, a constant is per site, and is to be multiplied by both coverages. The adsorbate's atoms vibrate harmonically on a rigid slab, with imaginary modes and those under 50 cm⁻¹ raised to that, which understates the entropy of what is loosely bound.", "°C": [200, 300, 400], "forward": {"rev-vdW-DF2_zero_point_change_to_the_top_eV": -0.15, "rev-vdW-DF2_prefactor_over_the_top_at_300_°C_per_s": "7.6e+12", "log10_rate_constant_per_s": {"rev-vdW-DF2": [0.3, 2.5, 4.1], "r²SCAN+rVV10": [0.8, 3.0, 4.5], "optB88-vdW": [-0.2, 2.1, 3.8], "RPBE": [-1.8, 0.8, 2.6], "range": [2.6, 2.2, 1.9], "range_without_RPBE": [1.0, 0.9, 0.7]}}, "backward": {"rev-vdW-DF2_zero_point_change_to_the_top_eV": -0.03, "rev-vdW-DF2_prefactor_over_the_top_at_300_°C_per_s": "5.5e+12", "log10_rate_constant_per_s": {"rev-vdW-DF2": [-5.4, -2.2, 0.0], "r²SCAN+rVV10": [-6.8, -3.4, -1.0], "optB88-vdW": [-6.2, -2.9, -0.5], "RPBE": [-6.0, -2.7, -0.4], "range": [1.4, 1.2, 1.0], "range_without_RPBE": [1.4, 1.2, 1.0]}}}, "in_rev-vdW-DF2": {"apart": {"CH3CH2CH2CH*": "C to 2 Al", "CH3CH2CH2C*": "C to 4 Al", "H*": "H to 1 Al"}, "along_the_path": {"before": {"eV_against_the_top_on_the_structures_mesh": -0.59, "parting_C1–H2_Å": 1.14, "bonded": "C to 3 Al"}, "top": {"eV_against_the_top_on_the_structures_mesh": 0.0, "parting_C1–H2_Å": 1.62, "bonded": "C to 4 Al; H to 1 Al"}, "after": {"eV_against_the_top_on_the_structures_mesh": -1.29, "parting_C1–H2_Å": 3.18, "bonded": "C to 4 Al; H to 2 Al"}}, "at_the_top": {"bonds_to_the_slab_Å": {"C1–Al(s)": [2.05, 2.09, 2.23, 2.44], "H2–Al(s)": [1.67]}, "own_bonds_Å": {"C1–C3": 1.55, "C3–C6": 1.53, "C6–C9": 1.53}, "bader_charge_e": -2.11, "bader_charges_e": {"C1": -1.71, "C3": 0.05, "C6": 0.04, "C9": 0.03}, "work_function_eV": {"clean": 3.87, "with_it": 3.66}, "largest_move_of_a_slab_atom_Å": 0.12, "wavenumbers_cm-1": "1042i 27 56 106 160 192 230 238 359 419 524 616 715 849 863 967 1034 1063 1080 1218 1249 1273 1315 1363 1410 1425 1447 1452 1665 2839 2870 2902 2931 2940 3001 3012", "structure_Å": "C1 0.00 0.00 1.06; H2 1.26 -0.83 1.63; C3 -0.33 0.33 2.54; H4 -1.37 0.72 2.61; H5 -0.33 -0.59 3.15; C6 0.62 1.36 3.17; H7 0.59 2.28 2.55; H8 1.65 0.97 3.11; C9 0.26 1.71 4.61; H10 0.30 0.82 5.25; H11 -0.76 2.12 4.67; H12 0.95 2.46 5.02; Al(s) 1.72 -0.99 0.04; Al(s) -1.85 1.13 -0.04; Al(s) 0.82 1.57 -0.04; Al(s) -0.98 -1.43 -0.02"}}, "run_times": ["a search for a fragment's poses with the learned potential PET-MAD (102 atoms): 759 s on 16 vCPUs (AMD EPYC).", "a search for a step's saddles with the learned potential PET-MAD (102 atoms): 596 s on 16 vCPUs (AMD EPYC).", "rev-vdW-DF2 search for a saddle and its ends in our DFT code, with the learned potential PET-MAD choosing the steps, 2 runs (102 atoms): 463 to 1,230 s each on 16 vCPUs (AMD EPYC, Intel Xeon).", "rev-vdW-DF2 relaxation of a slab in our DFT code (90 atoms): 31 s on 16 vCPUs (AMD EPYC).", "rev-vdW-DF2 single point on a slab in our DFT code, with a search for lower electronic states, 3 runs (90 to 102 atoms): 22 to 587 s each on 16 vCPUs (AMD EPYC, Intel Xeon).", "r²SCAN+rVV10 single point on a slab in our DFT code, with a search for lower electronic states, 2 runs (90 to 102 atoms): 193 to 209 s each on 16 vCPUs (Intel Xeon).", "optB88-vdW single point on a slab in our DFT code, with a search for lower electronic states, 2 runs (90 to 102 atoms): 74 to 123 s each on 16 vCPUs (Intel Xeon).", "RPBE single point on a slab in our DFT code, with a search for lower electronic states, 2 runs (90 to 102 atoms): 59 to 205 s each on 16 vCPUs (AMD EPYC, Intel Xeon).", "searches for saddles and their ends with a learned potential, and not DFT (102 atoms): 10 s on one shared H100.", "rev-vdW-DF2 force constants of an adsorbate by finite differences in our DFT code, 2 runs (102 atoms): 542 to 1,239 s each on 16 vCPUs (AMD EPYC, Intel Xeon)."]}